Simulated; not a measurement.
{"formula": "In2Si2O7", "space_group": "C2/m", "property": "Seebeck coefficient against doping and temperature", "of": {"carriers": "holes"}, "method": {"name": "Boltzmann equation at a constant relaxation time, on r²SCAN's bands with spin–orbit coupling", "program": "The DFT code and BoltzTraP2 26.3.1", "known_error": "In our only tests with gaps over 1 eV in r²SCAN, on three oxides and TiCoSb, whose gaps reach 2.2 eV, it fell short of all 14 measured coefficients, typically by a third."}, "notes": ["BoltzTraP2 interpolated the bands from 327 k-points that symmetry leaves distinct, and misses further points near the edges by about 1 meV.", "Each mass is that of one parabolic band with as many holes and the same conductivity or Seebeck coefficient.", "The values without an axis are for grains of all orientations side by side. In so low a symmetry the axes are the conductivity's principal ones, which are found anew at each doping and temperature.", "While one sign of carrier conducts, the coefficient depends on how the relaxation time changes with energy, and not on its length. The second set of values has scattering in proportion to the density of states, which in doped crystals missed measurements by more, nearly always falling short, and sometimes had the wrong sign.", "Doping only moves the Fermi level in the static crystal's bands, which is crude at 10²¹ per cm³. Phonon drag and polarons are left out, and whether the crystal can be so doped or so heated isn't calculated.", "The remaining notes are on the crystal's structure and ground state.", "The gap in r²SCAN is typically 20 to 30% too narrow, by our tests."], "caution": "Some of these results are doubtful; see the notes after them.", "values": {"net_doping_per_cm3": [1e+18, 1e+19, 1e+20, 1e+21], "seebeck_coefficient_microvolt_per_K": {"300 K": [822, 623, 425, 229], "600 K": [872, 673, 475, 276], "900 K": [898, 700, 501, 302]}, "seebeck_coefficient_with_scattering_by_density_of_states_microvolt_per_K": {"300 K": [781, 582, 386, 205], "600 K": [862, 663, 465, 269], "900 K": [895, 697, 498, 300]}, "seebeck_coefficient_by_axis_microvolt_per_K": {"best conducting": {"300 K": [812, 614, 415, 218], "600 K": [852, 654, 455, 255], "900 K": [876, 677, 479, 279]}, "second": {"300 K": [839, 641, 443, 250], "600 K": [910, 712, 513, 315], "900 K": [940, 742, 543, 344]}, "third": {"300 K": [874, 676, 477, 280], "600 K": [916, 718, 519, 319], "900 K": [926, 728, 529, 329]}}, "conductivity_over_relaxation_time_1e18_per_ohm_m_s": {"300 K": [0.0049, 0.049, 0.49, 4.7], "600 K": [0.0041, 0.041, 0.41, 4.0], "900 K": [0.0036, 0.036, 0.36, 3.5]}, "conductivity_over_relaxation_time_by_axis_1e18_per_ohm_m_s": {"best conducting": {"300 K": [0.011, 0.11, 1.1, 11], "600 K": [0.0083, 0.083, 0.83, 8.0], "900 K": [0.0065, 0.065, 0.65, 6.3]}, "second": {"300 K": [0.0021, 0.021, 0.21, 2.1], "600 K": [0.0022, 0.022, 0.22, 2.2], "900 K": [0.0023, 0.023, 0.23, 2.3]}, "third": {"300 K": [0.0014, 0.014, 0.14, 1.5], "600 K": [0.0018, 0.018, 0.18, 1.8], "900 K": [0.0018, 0.018, 0.18, 1.8]}}, "fermi_level_below_the_valence_band_top_eV": {"300 K": [-0.19, -0.13, -0.07, 0.0], "600 K": [-0.42, -0.3, -0.18, -0.06], "900 K": [-0.67, -0.49, -0.31, -0.13]}, "conductivity_mass_in_electron_masses": {"300 K": [5.7, 5.7, 5.8, 5.9], "600 K": [6.9, 6.9, 6.9, 7.0], "900 K": [7.9, 7.9, 7.9, 8.1]}, "seebeck_mass_in_electron_masses": {"300 K": [13, 13, 13, 12], "600 K": [9.4, 9.4, 9.3, 9.0], "900 K": [7.6, 7.7, 7.6, 7.5]}, "highest_power_factor_over_relaxation_time_1e10_W_per_m_K2_s": {"300 K": 25, "600 K": 31, "900 K": 32}, "doping_at_that_power_factor_per_cm3": {"300 K": 1e+21, "600 K": 1e+21, "900 K": 1e+21}, "seebeck_coefficient_at_that_power_factor_microvolt_per_K": {"300 K": 229, "600 K": 276, "900 K": 302}, "gap_of_these_bands_eV": 3.63}, "structure": {"cell": {"a": 6.65, "b": 8.634, "c": 4.711, "beta": 102.82}, "sites": [["In", "4g", 0, 0.3078, 0], ["Si", "4i", 0.2201, 0, 0.4101], ["O", "2c", 0, 0, 0.5], ["O", "4i", 0.3897, 0, 0.7171], ["O", "8j", 0.2349, 0.1558, 0.2186]], "relaxed_in": "r²SCAN", "starting_structure": "a measured one from the Crystallography Open Database"}, "ground_state": {"method": "r²SCAN", "program": "dft", "energy_above_hull_meV_per_atom": 0, "magnetic_order": "none"}, "notes_on_the_results": {"notes": ["The holes are so heavy that they may hop rather than move in bands, which the calculation assumes.", "The bands have a gap of 3.63 eV, against a gap of 3.63 eV without spin–orbit coupling.", "Within 0.3 eV of their top, the valence bands have maxima at Γ (one valley), at the zone-boundary point k = (0, 0, 0.5) (one valley, 0.03 eV lower), at a point near k = (0.61, 0, −0.48) (2 valleys, 0.06 eV lower) and at a point near k = (0.25, 0, −0.5) (2 valleys, 0.14 eV lower). Here k is in the reciprocal axes of the conventional cell. Valleys with a barrier of under 15 meV between them count as one.", "The highest power factor is sought among the dopings of 10¹⁷ to 10²¹ per cm³ that give the coefficient the carriers' own sign, and leave the Fermi level within 0.5 eV of the gap. At 300, 600 and 900 K it is still rising at one of those limits."]}, "run_times": {"this_property": ["r²SCAN+SOC single point with band energies, 3 runs (11 atoms, 80 k-points): from 18 s (bands at 88 k-points) to 1.9 min (bands at 225 k-points) on 16 vCPUs, summing to 2.6 min.", "BoltzTraP2, band interpolation and Boltzmann transport (11 atoms, 8 bands, 327 irreducible k-points): 11 s on 4 vCPUs (AMD EPYC).", "BoltzTraP2, band interpolation and search for valleys (11 atoms, 8 bands, 327 irreducible k-points): 7 s on 4 vCPUs (AMD EPYC).", "Together these used 43 vCPU-minutes."]}}